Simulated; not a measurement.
{"formula": "Fe3Pt5", "space_group": "C2/c", "property": "magnetic ground state among collinear orders", "method": {"name": "r²SCAN", "program": "dft", "known_error": "On metals of V to Ni other than oxides and halides in our tests, it told rightly whether a magnet has a net moment or is an antiferromagnet in 82 of 96, made strong magnets' net moments 14% too large on average, and gave moments to 13 of 22 that have no magnetic order. Its competing phases and elements may have used any of our builds. Put on one zero, their energies agreed within 0.13 meV per atom in nine of ten, but about one magnetic run in fifty ended in another state."}, "notes": ["The moments are spins alone, and a site's is that within a sphere whose radius is about 0.4 of its atom's shortest bond.", "A label such as Fe1 counts that element's sites, in the structure's order.", "The values with spin–orbit coupling rest on a further run, with no atom moved and the spins started along c. All the others leave it out.", "Moments that are too large can reverse the polarisation's sign, as they do in iron.", "r²SCAN puts the magnetic metals Cr, Fe and Co too low in energy beside many of their compounds, so one that has been made can seem unstable, most of all where that element is among its competing phases.", "In our tests r²SCAN made most magnetic metals' net moments too large, a few by over half. A weak moment can be several times too large, and even a large one may not be real."], "caution": "Some of these results are doubtful; see the notes after them.", "values": {"magnetic_order": "ferromagnetic", "kind_of_order_is_decided_in_this_method": true, "net_moment_μB_per_formula_unit": 11.72, "magnetisation_T": 1.19, "site_moments_μB": {"Fe1": 3.29, "Fe2": 3.41, "Pt1": 0.4, "Pt2": 0.41, "Pt3": 0.4}, "spin_polarisation_at_fermi_level_percent": -47, "with_spin_orbit": {"sizes_of_spin_moments_μB": {"Fe": {"from": 3.28, "to": 3.4}, "Pt": 0.4}, "net_spin_moment_μB_per_formula_unit": 11.68}, "without_it_on_the_same_k_points": {"sizes_of_spin_moments_μB": {"Fe": {"from": 3.3, "to": 3.41}, "Pt": 0.42}, "net_spin_moment_μB_per_formula_unit": 11.83}, "list_of_orders": [{"order": "parallel spins", "energy_meV_per_magnetic_atom": 0}, {"order": "spins opposed in none of the Fe1–Fe1 pairs at 2.66 Å, all of the Fe2–Fe2 pairs at 2.86 Å and none of the Fe1–Fe2 pairs at 2.90 Å", "energy_meV_per_magnetic_atom": 94}, {"order": "spins opposed in half of the Fe1–Fe1 pairs at 2.66 Å, half of the Fe2–Fe2 pairs at 2.86 Å and none of the Fe1–Fe2 pairs at 2.90 Å", "energy_meV_per_magnetic_atom": 119}, {"order": "spins opposed in all of the Fe1–Fe1 pairs at 2.66 Å, none of the Fe2–Fe2 pairs at 2.86 Å and all of the Fe1–Fe2 pairs at 2.90 Å", "energy_meV_per_magnetic_atom": 137}]}, "structure": {"cell": {"a": 10.469, "b": 9.508, "c": 5.193, "beta": 117.13}, "sites": [["Fe", "4e", 0, 0.0288, 0.25], ["Fe", "8f", 0.1221, 0.2979, 0.507], ["Pt", "4e", 0, 0.539, 0.25], ["Pt", "8f", 0.1217, 0.2045, 0.0237], ["Pt", "8f", 0.2408, 0.0504, 0.7274]], "relaxed_in": "r²SCAN", "starting_structure": "a calculated one from the Alexandria database"}, "ground_state": {"method": "r²SCAN", "program": "dft", "energy_above_hull_meV_per_atom": 42}, "notes_on_the_results": {"notes": ["By their coarse meshes of k-points, the list's energies can be several meV off.", "The polarisation is averaged over about 0.1 eV, and is negative since it favours the minority spin.", "Another structure of this formula, one from Alexandria in space group Cmmm, lies 41 meV per atom below the crystal.", "This is the lowest state found from 13 collinear starts. The list's distances and energies, per Fe, are from rougher runs with fewer k-points, on the structure relaxed from parallel spins. With the two compared states relaxed and with the full k-points, the best other state lies 91 meV per Fe higher. The list leaves out further states, from +131 up."]}}